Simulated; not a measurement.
{"formula": "LiH2PO3", "space_group": "Pna2_1", "property": "spin–orbit splittings at the band edges", "method": {"name": "r²SCAN with spin–orbit coupling", "program": "dft", "known_error": "In our tests on 11 semiconductors with no atom heavier than tellurium, r²SCAN's split-off energies were typically 5% under the measured ones (in Carrier and Wei, arXiv:cond-mat/0403409), while its gaps are usually too narrow, and its spin splittings have had only one test against measurement (Sakano et al., arXiv:1205.3005)."}, "notes": ["The bands, and so the gap, were made self-consistent with spin–orbit coupling, with no atom moved.", "Coordinates of k are in the reciprocal axes of the conventional cell.", "The remaining notes are on the crystal's structure and ground state.", "The gap in r²SCAN is typically 20 to 30% too narrow, by our tests."], "values": {"r²SCAN_gap_without_the_coupling_eV": 7.77, "r²SCAN_gap_with_the_coupling_eV": 7.77, "valence_top_at": "zone-boundary point k = (0, 0.5, 0.5)", "conduction_bottom_at": "zone-boundary point k = (0.5, 0.5, 0.5)", "valence_spin_splitting_meV": 0, "conduction_spin_splitting_meV": 0}, "structure": {"cell": {"a": 11.033, "b": 5.048, "c": 5.154}, "sites": [["Li", "4a", 0.0796, 0.0141, 0], ["H", "4a", 0.1282, 0.5762, 0.396], ["H", "4a", 0.1599, 0.5013, 0.8632], ["P", "4a", 0.1537, 0.32, 0.4836], ["O", "4a", 0.0693, 0.1218, 0.3614], ["O", "4a", 0.1229, 0.3337, 0.7852], ["O", "4a", 0.2124, 0.771, 0.9414]], "relaxed_in": "r²SCAN", "starting_structure": "a calculated one from the Materials Project"}, "ground_state": {"method": "r²SCAN", "program": "dft", "energy_above_hull_meV_per_atom": 2, "magnetic_order": "none"}, "notes_on_the_results": {"notes": ["Without the coupling, neither edge is a threefold level that lies clear of the other bands, so no split-off energy is given.", "Spins at the valence edge: the band's two branches lie within 1 meV of each other. At the zone-boundary point k = (0, 0.5, 0.5) the level is fourfold, or nearly, so no one linear coefficient describes it.", "Spins at the conduction edge: the band's two branches lie within 1 meV of each other. At the zone-boundary point k = (0.5, 0.5, 0.5) the level is fourfold, or nearly, so no one linear coefficient describes it."]}, "run_times": {"this_property": ["r²SCAN+SOC single point with band energies (28 atoms, 32 k-points, with a search for the band edges over many further k-points): 72 s on 16 vCPUs (AMD EPYC)."]}}